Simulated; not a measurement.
{"series": "XPS shifts: single H atoms in oxygen vacancies in amorphous In–Ga–Zn oxides with Ga:Zn = 1:2", "what_changes": "In's share of the cations, and the rate of cooling where the members' names differ in it", "about": "These values are gathered from the members' own records, and the series may have further members that aren't given here. A pair of members is compared in the methods that have both. The methods disagree on it if two put it in opposite orders, each by more than any stated margin, and it's otherwise too close to tell if one is within that margin. Signs are counted likewise. A percentage is null where the mean size is within the margin. Agreement between methods doesn't show that they're right.", "quantities": [{"quantity": "the mean over a film of the Ga 2p shift of a metal with a share of the trapped electrons at charge −1 (with two electrons trapped on metals), with the hole, in eV", "methods_and_checks": ["Plane-wave PAW DFT in VASP 6.6.1, with the potentials In_d, Ga_d_GW, Zn, O and H, at 450 eV, in a periodic amorphous cell of about 72 metal atoms, made self-consistent at the one k-point (¼, ¼, ¼). Each run begins with a rough one in PBEsol, which in a charged cell gives a BRMIX warning, as it starts from neutral atoms. Every run is a single point at a structure that r²SCAN relaxed in our DFT code, in a cell that a learned potential had quenched. A defect's structure is a minimum from a search about one site. It needn't be the lowest there, nor its charge the stable one. The cell has one defect for about 100 O, and a uniform background cancels any charge. Its O are matched to the perfect film's by the least movement, which also names any vacant site, and a distance from the defect is from the nearest of that site and its H. r²SCAN and LAK are meta-GGAs, and HSE06 is a screened hybrid. A shift is a core electron's binding energy, as XPS sees it, less its element's mean in the perfect cell. An initial-state shift has no hole, and is that of the depth of r²SCAN's 1s level, for the metals too. A shift with the hole comes from the cost in total energy of taking an electron from one atom's O 1s, In 3d, Ga 2p or Zn 2p shell and out of the cell, while the valence electrons relax, without spin, and the atoms and the other core electrons are held. That cost less the 1s level's depth is set against its mean over eight O, or two atoms of that metal, drawn at random from the perfect cell, and the difference is added to the initial-state shift. A defect's cell is aligned with the perfect one on the levels of the half of the atoms that lie furthest from the defect. The atoms described are any hydroxyl's O, the nearest metal to any H on metal and, where electrons are trapped, the nearby metal or pair of metals whose spheres gain most s electrons in r²SCAN. Beside an H, those must also match the metals that hold the electrons in our DFT code. If that leaves no O or no metal, the most changed one is added, which is that within 4 Å whose 1s level the defect moves most, up or down. In, Ga and Zn count as bonded to O within 2.65, 2.35 and 2.5 Å, and to H within 2.45, 2.2 and 2.25, and H to O within 1.3. An initial-state shift can have the wrong sign beside a defect: in our first 450 or so defects, r²SCAN's hole added 0.4 to 1.0 eV at a hydroxyl, and took 0.3 to 1.0 eV from a metal with trapped electrons, 0.2 ± 0.1 from a hydride's metal and 0.1 ± 0.2 from an O beside a vacancy. Beside a charged defect that was alone, with no free carriers, the shifts would be roughly 0.2 eV higher for each positive charge and lower for each negative one, which can be 100% of them, and that isn't added. The few drawn atoms leave the zero of the shifts with a hole unsure by about 0.04 eV, or 8% of a shift of 0.5 eV. In five defects' cells, a cutoff of 600 eV or four k-points moved r²SCAN's shifts by at most 0.01 eV, or 2% of their mean size. Between gases, such shifts were within about 5% of those of PySCF with all electrons, though each metal had only two or three gases. No larger cell was tried, and no second code has repeated a film. Against hydroxyls' measured O 1s shifts in eight crystalline hydroxides and oxyhydroxides, r²SCAN's were 14% (0.16 eV) off on average, mostly too small, which passes our bar of 25%. LAK's and HSE06's were 12% off. In amorphous InGaZnO₄, ZnGa₂O₄ and ZnAl₂O₄, seven separations of O 1s from a metal's line, less the same in that metal's own oxide, were 92% (0.23 eV) off in r²SCAN, which misses that bar, though the sources themselves scatter by 0.1 to 0.3 eV. The shifts of metal–metal bonds in GaSe and InSe had the right sign and were 33% too small, but are too few for a test. No shift at a vacancy or a hydride was checked. Sites with no such form, which can be most of them, give no value. Two sites that lead to one form count once, and a quantity is over those that have it in all its methods. The methods share their atoms, so they can agree on a difference that is only the sample's scatter."], "members": [{"member": "In:Ga:Zn = 0:1:2, cooled at 30 K/ps", "note": "Over 18 values, with a standard error of about 0.08. In 7, the form lies over another that a wider search found at its site. In 18, the form is of a sort that in HSE06 is almost never as stable as charge +1, except in Ga-rich films with no In. In 4, the form is shallow in r²SCAN, and may ionise in a larger cell. In 3, the form leaves a lasting rearrangement of the film.", "HSE06": -0.6}, {"member": "In:Ga:Zn = 1:3:6, cooled at 10 K/ps", "note": "Over 23 values, with a standard error of about 0.05. In 7, the form is shallow in r²SCAN, and may ionise in a larger cell. In 14, the form lies over another that a wider search found at its site. In 23, the form is of a sort that in HSE06 is almost never as stable as charge +1, except in Ga-rich films with no In. In 1, the form leaves a lasting rearrangement of the film. In 1, the form relaxes to another structure in HSE06.", "LAK": -0.59, "HSE06": -0.61}, {"member": "In:Ga:Zn = 1:1:2, cooled at 30 K/ps", "note": "Over 12 values, with a standard error of about 0.08. In 4, the form is shallow in r²SCAN, and may ionise in a larger cell. In 2, the form leaves a lasting rearrangement of the film. In 4, the form lies over another that a wider search found at its site. In 12, the form is of a sort that in HSE06 is almost never as stable as charge +1, except in Ga-rich films with no In.", "r²SCAN": -0.61, "LAK": -0.64, "HSE06": -0.68}, {"member": "In:Ga:Zn = 2:1:2, cooled at 10 K/ps", "note": "Over 8 values, with a standard error of about 0.05. In 8, the form is of a sort that in HSE06 is almost never as stable as charge +1, except in Ga-rich films with no In. In 7, the form is shallow in r²SCAN, and may ionise in a larger cell. In 2, the form leaves a lasting rearrangement of the film. In 5, the form lies over another that a wider search found at its site. In 1, the form relaxes to another structure in HSE06.", "r²SCAN": -0.5, "LAK": -0.52, "HSE06": -0.53}, {"member": "In:Ga:Zn = 3:1:2, cooled at 10 K/ps", "note": "Over 6 values, with a standard error of about 0.07. In 4, the form is shallow in r²SCAN, and may ionise in a larger cell. In 4, the form lies over another that a wider search found at its site. In 6, the form is of a sort that in HSE06 is almost never as stable as charge +1, except in Ga-rich films with no In. In 1, the form relaxes to another structure in HSE06.", "LAK": -0.61, "HSE06": -0.62}]}, {"quantity": "the mean over a film of the Ga 2p shift of the nearest metal to an H on metal at charge +1, with the hole, in eV", "methods_and_checks": ["Plane-wave PAW DFT in VASP 6.6.1, with the potentials In_d, Ga_d_GW, Zn, O and H, at 450 eV, in a periodic amorphous cell of about 72 metal atoms, made self-consistent at the one k-point (¼, ¼, ¼). Each run begins with a rough one in PBEsol, which in a charged cell gives a BRMIX warning, as it starts from neutral atoms. Every run is a single point at a structure that r²SCAN relaxed in our DFT code, in a cell that a learned potential had quenched. A defect's structure is a minimum from a search about one site. It needn't be the lowest there, nor its charge the stable one. The cell has one defect for about 100 O, and a uniform background cancels any charge. Its O are matched to the perfect film's by the least movement, which also names any vacant site, and a distance from the defect is from the nearest of that site and its H. r²SCAN and LAK are meta-GGAs, and HSE06 is a screened hybrid. A shift is a core electron's binding energy, as XPS sees it, less its element's mean in the perfect cell. An initial-state shift has no hole, and is that of the depth of r²SCAN's 1s level, for the metals too. A shift with the hole comes from the cost in total energy of taking an electron from one atom's O 1s, In 3d, Ga 2p or Zn 2p shell and out of the cell, while the valence electrons relax, without spin, and the atoms and the other core electrons are held. That cost less the 1s level's depth is set against its mean over eight O, or two atoms of that metal, drawn at random from the perfect cell, and the difference is added to the initial-state shift. A defect's cell is aligned with the perfect one on the levels of the half of the atoms that lie furthest from the defect. The atoms described are any hydroxyl's O, the nearest metal to any H on metal and, where electrons are trapped, the nearby metal or pair of metals whose spheres gain most s electrons in r²SCAN. Beside an H, those must also match the metals that hold the electrons in our DFT code. If that leaves no O or no metal, the most changed one is added, which is that within 4 Å whose 1s level the defect moves most, up or down. In, Ga and Zn count as bonded to O within 2.65, 2.35 and 2.5 Å, and to H within 2.45, 2.2 and 2.25, and H to O within 1.3. An initial-state shift can have the wrong sign beside a defect: in our first 450 or so defects, r²SCAN's hole added 0.4 to 1.0 eV at a hydroxyl, and took 0.3 to 1.0 eV from a metal with trapped electrons, 0.2 ± 0.1 from a hydride's metal and 0.1 ± 0.2 from an O beside a vacancy. Beside a charged defect that was alone, with no free carriers, the shifts would be roughly 0.2 eV higher for each positive charge and lower for each negative one, which can be 100% of them, and that isn't added. The few drawn atoms leave the zero of the shifts with a hole unsure by about 0.04 eV, or 8% of a shift of 0.5 eV. In five defects' cells, a cutoff of 600 eV or four k-points moved r²SCAN's shifts by at most 0.01 eV, or 2% of their mean size. Between gases, such shifts were within about 5% of those of PySCF with all electrons, though each metal had only two or three gases. No larger cell was tried, and no second code has repeated a film. Against hydroxyls' measured O 1s shifts in eight crystalline hydroxides and oxyhydroxides, r²SCAN's were 14% (0.16 eV) off on average, mostly too small, which passes our bar of 25%. LAK's and HSE06's were 12% off. In amorphous InGaZnO₄, ZnGa₂O₄ and ZnAl₂O₄, seven separations of O 1s from a metal's line, less the same in that metal's own oxide, were 92% (0.23 eV) off in r²SCAN, which misses that bar, though the sources themselves scatter by 0.1 to 0.3 eV. The shifts of metal–metal bonds in GaSe and InSe had the right sign and were 33% too small, but are too few for a test. No shift at a vacancy or a hydride was checked. Sites with no such form, which can be most of them, give no value. Two sites that lead to one form count once, and a quantity is over those that have it in all its methods. The methods share their atoms, so they can agree on a difference that is only the sample's scatter."], "members": [{"member": "In:Ga:Zn = 0:1:2, cooled at 30 K/ps", "note": "Over 16 values, with a standard error of about 0.06. In 5, the form leaves a lasting rearrangement of the film.", "r²SCAN": 0.25, "LAK": 0.26, "HSE06": 0.27}, {"member": "In:Ga:Zn = 1:3:6, cooled at 10 K/ps", "note": "Over 13 values, with a standard error of about 0.07. In 2, the form leaves a lasting rearrangement of the film."}, {"member": "In:Ga:Zn = 1:1:2, cooled at 30 K/ps", "note": "Over 9 values, with a standard error of about 0.06. In 1, the form lies over another that a wider search found at its site. In 2, the form leaves a lasting rearrangement of the film.", "r²SCAN": 0.31, "LAK": 0.3, "HSE06": 0.33}, {"member": "In:Ga:Zn = 2:1:2, cooled at 10 K/ps", "note": "Over 9 values, with a standard error of about 0.04. In 1, the form leaves a lasting rearrangement of the film.", "r²SCAN": 0.33, "LAK": 0.34, "HSE06": 0.34}]}, {"quantity": "the mean over a film of the Ga 2p shift of the nearest metal to an H on metal at charge −1 (with two electrons trapped on metals), with the hole, in eV", "methods_and_checks": ["Plane-wave PAW DFT in VASP 6.6.1, with the potentials In_d, Ga_d_GW, Zn, O and H, at 450 eV, in a periodic amorphous cell of about 72 metal atoms, made self-consistent at the one k-point (¼, ¼, ¼). Each run begins with a rough one in PBEsol, which in a charged cell gives a BRMIX warning, as it starts from neutral atoms. Every run is a single point at a structure that r²SCAN relaxed in our DFT code, in a cell that a learned potential had quenched. A defect's structure is a minimum from a search about one site. It needn't be the lowest there, nor its charge the stable one. The cell has one defect for about 100 O, and a uniform background cancels any charge. Its O are matched to the perfect film's by the least movement, which also names any vacant site, and a distance from the defect is from the nearest of that site and its H. r²SCAN and LAK are meta-GGAs, and HSE06 is a screened hybrid. A shift is a core electron's binding energy, as XPS sees it, less its element's mean in the perfect cell. An initial-state shift has no hole, and is that of the depth of r²SCAN's 1s level, for the metals too. A shift with the hole comes from the cost in total energy of taking an electron from one atom's O 1s, In 3d, Ga 2p or Zn 2p shell and out of the cell, while the valence electrons relax, without spin, and the atoms and the other core electrons are held. That cost less the 1s level's depth is set against its mean over eight O, or two atoms of that metal, drawn at random from the perfect cell, and the difference is added to the initial-state shift. A defect's cell is aligned with the perfect one on the levels of the half of the atoms that lie furthest from the defect. The atoms described are any hydroxyl's O, the nearest metal to any H on metal and, where electrons are trapped, the nearby metal or pair of metals whose spheres gain most s electrons in r²SCAN. Beside an H, those must also match the metals that hold the electrons in our DFT code. If that leaves no O or no metal, the most changed one is added, which is that within 4 Å whose 1s level the defect moves most, up or down. In, Ga and Zn count as bonded to O within 2.65, 2.35 and 2.5 Å, and to H within 2.45, 2.2 and 2.25, and H to O within 1.3. An initial-state shift can have the wrong sign beside a defect: in our first 450 or so defects, r²SCAN's hole added 0.4 to 1.0 eV at a hydroxyl, and took 0.3 to 1.0 eV from a metal with trapped electrons, 0.2 ± 0.1 from a hydride's metal and 0.1 ± 0.2 from an O beside a vacancy. Beside a charged defect that was alone, with no free carriers, the shifts would be roughly 0.2 eV higher for each positive charge and lower for each negative one, which can be 100% of them, and that isn't added. The few drawn atoms leave the zero of the shifts with a hole unsure by about 0.04 eV, or 8% of a shift of 0.5 eV. In five defects' cells, a cutoff of 600 eV or four k-points moved r²SCAN's shifts by at most 0.01 eV, or 2% of their mean size. Between gases, such shifts were within about 5% of those of PySCF with all electrons, though each metal had only two or three gases. No larger cell was tried, and no second code has repeated a film. Against hydroxyls' measured O 1s shifts in eight crystalline hydroxides and oxyhydroxides, r²SCAN's were 14% (0.16 eV) off on average, mostly too small, which passes our bar of 25%. LAK's and HSE06's were 12% off. In amorphous InGaZnO₄, ZnGa₂O₄ and ZnAl₂O₄, seven separations of O 1s from a metal's line, less the same in that metal's own oxide, were 92% (0.23 eV) off in r²SCAN, which misses that bar, though the sources themselves scatter by 0.1 to 0.3 eV. The shifts of metal–metal bonds in GaSe and InSe had the right sign and were 33% too small, but are too few for a test. No shift at a vacancy or a hydride was checked. Sites with no such form, which can be most of them, give no value. Two sites that lead to one form count once, and a quantity is over those that have it in all its methods. The methods share their atoms, so they can agree on a difference that is only the sample's scatter."], "members": [{"member": "In:Ga:Zn = 0:1:2, cooled at 30 K/ps", "note": "Over 10 values, with a standard error of about 0.12. In 5, the form lies over another that a wider search found at its site. In 10, the form is of a sort that in HSE06 is almost never as stable as charge +1, except in Ga-rich films with no In. In 1, the form leaves a lasting rearrangement of the film. In 2, the form is shallow in r²SCAN, and may ionise in a larger cell.", "r²SCAN": -0.09, "LAK": -0.09}, {"member": "In:Ga:Zn = 1:3:6, cooled at 10 K/ps", "note": "Over 11 values, with a standard error of about 0.08. In 7, the form is shallow in r²SCAN, and may ionise in a larger cell. In 11, the form is of a sort that in HSE06 is almost never as stable as charge +1, except in Ga-rich films with no In. In 5, the form lies over another that a wider search found at its site.", "r²SCAN": 0.05, "LAK": 0.06, "HSE06": 0.05}, {"member": "In:Ga:Zn = 1:1:2, cooled at 30 K/ps", "note": "Over 10 values, with a standard error of about 0.08. In 7, the form is shallow in r²SCAN, and may ionise in a larger cell. In 4, the form leaves a lasting rearrangement of the film. In 7, the form lies over another that a wider search found at its site. In 10, the form is of a sort that in HSE06 is almost never as stable as charge +1, except in Ga-rich films with no In.", "r²SCAN": -0.06, "LAK": -0.06, "HSE06": -0.07}, {"member": "In:Ga:Zn = 2:1:2, cooled at 10 K/ps", "note": "Over 7 values, with a standard error of about 0.08. In 7, the form is shallow in r²SCAN, and may ionise in a larger cell. In 3, the form leaves a lasting rearrangement of the film. In 3, the form lies over another that a wider search found at its site. In 7, the form is of a sort that in HSE06 is almost never as stable as charge +1, except in Ga-rich films with no In.", "r²SCAN": 0.02, "LAK": 0.01, "HSE06": 0.01}, {"member": "In:Ga:Zn = 3:1:2, cooled at 10 K/ps", "note": "Over 4 values, with a standard error of about 0.18. In 3, the form is shallow in r²SCAN, and may ionise in a larger cell. In 2, the form lies over another that a wider search found at its site. In 4, the form is of a sort that in HSE06 is almost never as stable as charge +1, except in Ga-rich films with no In.", "r²SCAN": 0.0, "LAK": 0.0, "HSE06": -0.03}]}, {"quantity": "the mean over a film of the O 1s shift of the most changed O within 4 Å at charge +1, with the hole, in eV", "methods_and_checks": ["Plane-wave PAW DFT in VASP 6.6.1, with the potentials In_d, Ga_d_GW, Zn, O and H, at 450 eV, in a periodic amorphous cell of about 72 metal atoms, made self-consistent at the one k-point (¼, ¼, ¼). Each run begins with a rough one in PBEsol, which in a charged cell gives a BRMIX warning, as it starts from neutral atoms. Every run is a single point at a structure that r²SCAN relaxed in our DFT code, in a cell that a learned potential had quenched. A defect's structure is a minimum from a search about one site. It needn't be the lowest there, nor its charge the stable one. The cell has one defect for about 100 O, and a uniform background cancels any charge. Its O are matched to the perfect film's by the least movement, which also names any vacant site, and a distance from the defect is from the nearest of that site and its H. r²SCAN and LAK are meta-GGAs, and HSE06 is a screened hybrid. A shift is a core electron's binding energy, as XPS sees it, less its element's mean in the perfect cell. An initial-state shift has no hole, and is that of the depth of r²SCAN's 1s level, for the metals too. A shift with the hole comes from the cost in total energy of taking an electron from one atom's O 1s, In 3d, Ga 2p or Zn 2p shell and out of the cell, while the valence electrons relax, without spin, and the atoms and the other core electrons are held. That cost less the 1s level's depth is set against its mean over eight O, or two atoms of that metal, drawn at random from the perfect cell, and the difference is added to the initial-state shift. A defect's cell is aligned with the perfect one on the levels of the half of the atoms that lie furthest from the defect. The atoms described are any hydroxyl's O, the nearest metal to any H on metal and, where electrons are trapped, the nearby metal or pair of metals whose spheres gain most s electrons in r²SCAN. Beside an H, those must also match the metals that hold the electrons in our DFT code. If that leaves no O or no metal, the most changed one is added, which is that within 4 Å whose 1s level the defect moves most, up or down. In, Ga and Zn count as bonded to O within 2.65, 2.35 and 2.5 Å, and to H within 2.45, 2.2 and 2.25, and H to O within 1.3. An initial-state shift can have the wrong sign beside a defect: in our first 450 or so defects, r²SCAN's hole added 0.4 to 1.0 eV at a hydroxyl, and took 0.3 to 1.0 eV from a metal with trapped electrons, 0.2 ± 0.1 from a hydride's metal and 0.1 ± 0.2 from an O beside a vacancy. Beside a charged defect that was alone, with no free carriers, the shifts would be roughly 0.2 eV higher for each positive charge and lower for each negative one, which can be 100% of them, and that isn't added. The few drawn atoms leave the zero of the shifts with a hole unsure by about 0.04 eV, or 8% of a shift of 0.5 eV. In five defects' cells, a cutoff of 600 eV or four k-points moved r²SCAN's shifts by at most 0.01 eV, or 2% of their mean size. Between gases, such shifts were within about 5% of those of PySCF with all electrons, though each metal had only two or three gases. No larger cell was tried, and no second code has repeated a film. Against hydroxyls' measured O 1s shifts in eight crystalline hydroxides and oxyhydroxides, r²SCAN's were 14% (0.16 eV) off on average, mostly too small, which passes our bar of 25%. LAK's and HSE06's were 12% off. In amorphous InGaZnO₄, ZnGa₂O₄ and ZnAl₂O₄, seven separations of O 1s from a metal's line, less the same in that metal's own oxide, were 92% (0.23 eV) off in r²SCAN, which misses that bar, though the sources themselves scatter by 0.1 to 0.3 eV. The shifts of metal–metal bonds in GaSe and InSe had the right sign and were 33% too small, but are too few for a test. No shift at a vacancy or a hydride was checked. Sites with no such form, which can be most of them, give no value. Two sites that lead to one form count once, and a quantity is over those that have it in all its methods. The methods share their atoms, so they can agree on a difference that is only the sample's scatter."], "members": [{"member": "In:Ga:Zn = 0:1:2, cooled at 30 K/ps", "note": "Over 21 values, with a standard error of about 0.08. In 7, the form leaves a lasting rearrangement of the film. In 1, the form lies over another that a wider search found at its site.", "r²SCAN": 0.21, "LAK": 0.2, "HSE06": 0.21}, {"member": "In:Ga:Zn = 1:3:6, cooled at 10 K/ps", "note": "Over 24 values, with a standard error of about 0.08. In 4, the form leaves a lasting rearrangement of the film.", "r²SCAN": 0.23, "LAK": 0.24, "HSE06": 0.24}, {"member": "In:Ga:Zn = 1:1:2, cooled at 30 K/ps", "note": "Over 24 values, with a standard error of about 0.10. In 4, the form lies over another that a wider search found at its site. In 5, the form leaves a lasting rearrangement of the film.", "r²SCAN": 0.29, "LAK": 0.3, "HSE06": 0.3}, {"member": "In:Ga:Zn = 2:1:2, cooled at 10 K/ps", "note": "Over 21 values, with a standard error of about 0.08. In 4, the form leaves a lasting rearrangement of the film. In 1, the form lies over another that a wider search found at its site.", "LAK": 0.12}, {"member": "In:Ga:Zn = 3:1:2, cooled at 10 K/ps", "note": "Over 21 values, with a standard error of about 0.09. In 3, the form leaves a lasting rearrangement of the film. In 1, the form lies over another that a wider search found at its site. In 1, the form relaxes to another structure in HSE06.", "r²SCAN": 0.01, "LAK": 0.01, "HSE06": 0.01}]}, {"quantity": "the mean over a film of the O 1s shift of the most changed O within 4 Å at charge −1 (with two electrons trapped on metals), with the hole, in eV", "methods_and_checks": ["Plane-wave PAW DFT in VASP 6.6.1, with the potentials In_d, Ga_d_GW, Zn, O and H, at 450 eV, in a periodic amorphous cell of about 72 metal atoms, made self-consistent at the one k-point (¼, ¼, ¼). Each run begins with a rough one in PBEsol, which in a charged cell gives a BRMIX warning, as it starts from neutral atoms. Every run is a single point at a structure that r²SCAN relaxed in our DFT code, in a cell that a learned potential had quenched. A defect's structure is a minimum from a search about one site. It needn't be the lowest there, nor its charge the stable one. The cell has one defect for about 100 O, and a uniform background cancels any charge. Its O are matched to the perfect film's by the least movement, which also names any vacant site, and a distance from the defect is from the nearest of that site and its H. r²SCAN and LAK are meta-GGAs, and HSE06 is a screened hybrid. A shift is a core electron's binding energy, as XPS sees it, less its element's mean in the perfect cell. An initial-state shift has no hole, and is that of the depth of r²SCAN's 1s level, for the metals too. A shift with the hole comes from the cost in total energy of taking an electron from one atom's O 1s, In 3d, Ga 2p or Zn 2p shell and out of the cell, while the valence electrons relax, without spin, and the atoms and the other core electrons are held. That cost less the 1s level's depth is set against its mean over eight O, or two atoms of that metal, drawn at random from the perfect cell, and the difference is added to the initial-state shift. A defect's cell is aligned with the perfect one on the levels of the half of the atoms that lie furthest from the defect. The atoms described are any hydroxyl's O, the nearest metal to any H on metal and, where electrons are trapped, the nearby metal or pair of metals whose spheres gain most s electrons in r²SCAN. Beside an H, those must also match the metals that hold the electrons in our DFT code. If that leaves no O or no metal, the most changed one is added, which is that within 4 Å whose 1s level the defect moves most, up or down. In, Ga and Zn count as bonded to O within 2.65, 2.35 and 2.5 Å, and to H within 2.45, 2.2 and 2.25, and H to O within 1.3. An initial-state shift can have the wrong sign beside a defect: in our first 450 or so defects, r²SCAN's hole added 0.4 to 1.0 eV at a hydroxyl, and took 0.3 to 1.0 eV from a metal with trapped electrons, 0.2 ± 0.1 from a hydride's metal and 0.1 ± 0.2 from an O beside a vacancy. Beside a charged defect that was alone, with no free carriers, the shifts would be roughly 0.2 eV higher for each positive charge and lower for each negative one, which can be 100% of them, and that isn't added. The few drawn atoms leave the zero of the shifts with a hole unsure by about 0.04 eV, or 8% of a shift of 0.5 eV. In five defects' cells, a cutoff of 600 eV or four k-points moved r²SCAN's shifts by at most 0.01 eV, or 2% of their mean size. Between gases, such shifts were within about 5% of those of PySCF with all electrons, though each metal had only two or three gases. No larger cell was tried, and no second code has repeated a film. Against hydroxyls' measured O 1s shifts in eight crystalline hydroxides and oxyhydroxides, r²SCAN's were 14% (0.16 eV) off on average, mostly too small, which passes our bar of 25%. LAK's and HSE06's were 12% off. In amorphous InGaZnO₄, ZnGa₂O₄ and ZnAl₂O₄, seven separations of O 1s from a metal's line, less the same in that metal's own oxide, were 92% (0.23 eV) off in r²SCAN, which misses that bar, though the sources themselves scatter by 0.1 to 0.3 eV. The shifts of metal–metal bonds in GaSe and InSe had the right sign and were 33% too small, but are too few for a test. No shift at a vacancy or a hydride was checked. Sites with no such form, which can be most of them, give no value. Two sites that lead to one form count once, and a quantity is over those that have it in all its methods. The methods share their atoms, so they can agree on a difference that is only the sample's scatter."], "members": [{"member": "In:Ga:Zn = 0:1:2, cooled at 30 K/ps", "note": "Over 23 values, with a standard error of about 0.07. In 12, the form lies over another that a wider search found at its site. In 23, the form is of a sort that in HSE06 is almost never as stable as charge +1, except in Ga-rich films with no In. In 6, the form is shallow in r²SCAN, and may ionise in a larger cell. In 3, the form leaves a lasting rearrangement of the film.", "r²SCAN": -0.34, "LAK": -0.36, "HSE06": -0.37}, {"member": "In:Ga:Zn = 1:3:6, cooled at 10 K/ps", "note": "Over 31 values, with a standard error of about 0.07. In 2, the form leaves a lasting rearrangement of the film. In 31, the form is of a sort that in HSE06 is almost never as stable as charge +1, except in Ga-rich films with no In. In 14, the form is shallow in r²SCAN, and may ionise in a larger cell. In 16, the form lies over another that a wider search found at its site. In 1, the form relaxes to another structure in HSE06.", "r²SCAN": -0.45, "LAK": -0.47, "HSE06": -0.49}, {"member": "In:Ga:Zn = 1:1:2, cooled at 30 K/ps", "note": "Over 29 values, with a standard error of about 0.11. In 15, the form is shallow in r²SCAN, and may ionise in a larger cell. In 10, the form leaves a lasting rearrangement of the film. In 13, the form lies over another that a wider search found at its site. In 29, the form is of a sort that in HSE06 is almost never as stable as charge +1, except in Ga-rich films with no In.", "r²SCAN": -0.3, "LAK": -0.31, "HSE06": -0.33}, {"member": "In:Ga:Zn = 2:1:2, cooled at 10 K/ps", "note": "Over 25 values, with a standard error of about 0.11. In 25, the form is of a sort that in HSE06 is almost never as stable as charge +1, except in Ga-rich films with no In. In 18, the form is shallow in r²SCAN, and may ionise in a larger cell. In 5, the form leaves a lasting rearrangement of the film. In 12, the form lies over another that a wider search found at its site. In 1, the form relaxes to another structure in HSE06.", "r²SCAN": -0.14, "LAK": -0.15, "HSE06": -0.15}, {"member": "In:Ga:Zn = 3:1:2, cooled at 10 K/ps", "note": "Over 22 values, with a standard error of about 0.09. In 16, the form is shallow in r²SCAN, and may ionise in a larger cell. In 15, the form lies over another that a wider search found at its site. In 22, the form is of a sort that in HSE06 is almost never as stable as charge +1, except in Ga-rich films with no In. In 2, the form leaves a lasting rearrangement of the film. In 2, the form relaxes to another structure in HSE06.", "r²SCAN": -0.38, "LAK": -0.41, "HSE06": -0.41}], "agreement": {"margin": 0.16, "all methods": {"on_each_member's_sign": {"agree": 4, "disagree": 0, "too_close_to_tell": 1}, "on_each_pair's_order": {"agree": 3, "disagree": 0, "too_close_to_tell": 7}}, "LAK against r²SCAN": {"on_each_member's_sign": {"agree": 4, "disagree": 0, "too_close_to_tell": 1}, "on_each_pair's_order": {"agree": 3, "disagree": 0, "too_close_to_tell": 7}, "mean_difference": -0.018, "mean_absolute_difference_as_percent_of_the_mean_size": 5.6, "mean_absolute_difference_in_changes_between_members_as_percent_of_their_mean_size": null}, "HSE06 against r²SCAN": {"on_each_member's_sign": {"agree": 4, "disagree": 0, "too_close_to_tell": 1}, "on_each_pair's_order": {"agree": 3, "disagree": 0, "too_close_to_tell": 7}, "mean_difference": -0.028, "mean_absolute_difference_as_percent_of_the_mean_size": 8.7, "mean_absolute_difference_in_changes_between_members_as_percent_of_their_mean_size": null}}}, {"quantity": "the mean over a film of the Zn 2p shift of a metal with a share of the trapped electrons at charge −1 (with two electrons trapped on metals), with the hole, in eV", "methods_and_checks": ["Plane-wave PAW DFT in VASP 6.6.1, with the potentials In_d, Ga_d_GW, Zn, O and H, at 450 eV, in a periodic amorphous cell of about 72 metal atoms, made self-consistent at the one k-point (¼, ¼, ¼). Each run begins with a rough one in PBEsol, which in a charged cell gives a BRMIX warning, as it starts from neutral atoms. Every run is a single point at a structure that r²SCAN relaxed in our DFT code, in a cell that a learned potential had quenched. A defect's structure is a minimum from a search about one site. It needn't be the lowest there, nor its charge the stable one. The cell has one defect for about 100 O, and a uniform background cancels any charge. Its O are matched to the perfect film's by the least movement, which also names any vacant site, and a distance from the defect is from the nearest of that site and its H. r²SCAN and LAK are meta-GGAs, and HSE06 is a screened hybrid. A shift is a core electron's binding energy, as XPS sees it, less its element's mean in the perfect cell. An initial-state shift has no hole, and is that of the depth of r²SCAN's 1s level, for the metals too. A shift with the hole comes from the cost in total energy of taking an electron from one atom's O 1s, In 3d, Ga 2p or Zn 2p shell and out of the cell, while the valence electrons relax, without spin, and the atoms and the other core electrons are held. That cost less the 1s level's depth is set against its mean over eight O, or two atoms of that metal, drawn at random from the perfect cell, and the difference is added to the initial-state shift. A defect's cell is aligned with the perfect one on the levels of the half of the atoms that lie furthest from the defect. The atoms described are any hydroxyl's O, the nearest metal to any H on metal and, where electrons are trapped, the nearby metal or pair of metals whose spheres gain most s electrons in r²SCAN. Beside an H, those must also match the metals that hold the electrons in our DFT code. If that leaves no O or no metal, the most changed one is added, which is that within 4 Å whose 1s level the defect moves most, up or down. In, Ga and Zn count as bonded to O within 2.65, 2.35 and 2.5 Å, and to H within 2.45, 2.2 and 2.25, and H to O within 1.3. An initial-state shift can have the wrong sign beside a defect: in our first 450 or so defects, r²SCAN's hole added 0.4 to 1.0 eV at a hydroxyl, and took 0.3 to 1.0 eV from a metal with trapped electrons, 0.2 ± 0.1 from a hydride's metal and 0.1 ± 0.2 from an O beside a vacancy. Beside a charged defect that was alone, with no free carriers, the shifts would be roughly 0.2 eV higher for each positive charge and lower for each negative one, which can be 100% of them, and that isn't added. The few drawn atoms leave the zero of the shifts with a hole unsure by about 0.04 eV, or 8% of a shift of 0.5 eV. In five defects' cells, a cutoff of 600 eV or four k-points moved r²SCAN's shifts by at most 0.01 eV, or 2% of their mean size. Between gases, such shifts were within about 5% of those of PySCF with all electrons, though each metal had only two or three gases. No larger cell was tried, and no second code has repeated a film. Against hydroxyls' measured O 1s shifts in eight crystalline hydroxides and oxyhydroxides, r²SCAN's were 14% (0.16 eV) off on average, mostly too small, which passes our bar of 25%. LAK's and HSE06's were 12% off. In amorphous InGaZnO₄, ZnGa₂O₄ and ZnAl₂O₄, seven separations of O 1s from a metal's line, less the same in that metal's own oxide, were 92% (0.23 eV) off in r²SCAN, which misses that bar, though the sources themselves scatter by 0.1 to 0.3 eV. The shifts of metal–metal bonds in GaSe and InSe had the right sign and were 33% too small, but are too few for a test. No shift at a vacancy or a hydride was checked. Sites with no such form, which can be most of them, give no value. Two sites that lead to one form count once, and a quantity is over those that have it in all its methods. The methods share their atoms, so they can agree on a difference that is only the sample's scatter."], "members": [{"member": "In:Ga:Zn = 0:1:2, cooled at 30 K/ps", "note": "Over 25 values, with a standard error of about 0.07. In 16, the form lies over another that a wider search found at its site. In 25, the form is of a sort that in HSE06 is almost never as stable as charge +1, except in Ga-rich films with no In. In 2, the form leaves a lasting rearrangement of the film. In 6, the form is shallow in r²SCAN, and may ionise in a larger cell.", "r²SCAN": -0.09, "HSE06": -0.16}, {"member": "In:Ga:Zn = 1:3:6, cooled at 10 K/ps", "note": "Over 21 values, with a standard error of about 0.06. In 1, the form leaves a lasting rearrangement of the film. In 21, the form is of a sort that in HSE06 is almost never as stable as charge +1, except in Ga-rich films with no In. In 12, the form is shallow in r²SCAN, and may ionise in a larger cell. In 10, the form lies over another that a wider search found at its site.", "r²SCAN": -0.13, "LAK": -0.17, "HSE06": -0.2}, {"member": "In:Ga:Zn = 1:1:2, cooled at 30 K/ps", "note": "Over 14 values, with a standard error of about 0.07. In 9, the form is shallow in r²SCAN, and may ionise in a larger cell. In 8, the form lies over another that a wider search found at its site. In 14, the form is of a sort that in HSE06 is almost never as stable as charge +1, except in Ga-rich films with no In. In 6, the form leaves a lasting rearrangement of the film.", "r²SCAN": -0.02, "LAK": -0.07, "HSE06": -0.06}, {"member": "In:Ga:Zn = 2:1:2, cooled at 10 K/ps", "note": "Over 5 values, with a standard error of about 0.18. In 4, the form is shallow in r²SCAN, and may ionise in a larger cell. In 2, the form leaves a lasting rearrangement of the film. In 5, the form is of a sort that in HSE06 is almost never as stable as charge +1, except in Ga-rich films with no In. In 1, the form lies over another that a wider search found at its site.", "r²SCAN": 0.03, "LAK": -0.05, "HSE06": -0.03}]}, {"quantity": "the mean over a film of the Zn 2p shift of the nearest metal to an H on metal at charge +1, with the hole, in eV", "methods_and_checks": ["Plane-wave PAW DFT in VASP 6.6.1, with the potentials In_d, Ga_d_GW, Zn, O and H, at 450 eV, in a periodic amorphous cell of about 72 metal atoms, made self-consistent at the one k-point (¼, ¼, ¼). Each run begins with a rough one in PBEsol, which in a charged cell gives a BRMIX warning, as it starts from neutral atoms. Every run is a single point at a structure that r²SCAN relaxed in our DFT code, in a cell that a learned potential had quenched. A defect's structure is a minimum from a search about one site. It needn't be the lowest there, nor its charge the stable one. The cell has one defect for about 100 O, and a uniform background cancels any charge. Its O are matched to the perfect film's by the least movement, which also names any vacant site, and a distance from the defect is from the nearest of that site and its H. r²SCAN and LAK are meta-GGAs, and HSE06 is a screened hybrid. A shift is a core electron's binding energy, as XPS sees it, less its element's mean in the perfect cell. An initial-state shift has no hole, and is that of the depth of r²SCAN's 1s level, for the metals too. A shift with the hole comes from the cost in total energy of taking an electron from one atom's O 1s, In 3d, Ga 2p or Zn 2p shell and out of the cell, while the valence electrons relax, without spin, and the atoms and the other core electrons are held. That cost less the 1s level's depth is set against its mean over eight O, or two atoms of that metal, drawn at random from the perfect cell, and the difference is added to the initial-state shift. A defect's cell is aligned with the perfect one on the levels of the half of the atoms that lie furthest from the defect. The atoms described are any hydroxyl's O, the nearest metal to any H on metal and, where electrons are trapped, the nearby metal or pair of metals whose spheres gain most s electrons in r²SCAN. Beside an H, those must also match the metals that hold the electrons in our DFT code. If that leaves no O or no metal, the most changed one is added, which is that within 4 Å whose 1s level the defect moves most, up or down. In, Ga and Zn count as bonded to O within 2.65, 2.35 and 2.5 Å, and to H within 2.45, 2.2 and 2.25, and H to O within 1.3. An initial-state shift can have the wrong sign beside a defect: in our first 450 or so defects, r²SCAN's hole added 0.4 to 1.0 eV at a hydroxyl, and took 0.3 to 1.0 eV from a metal with trapped electrons, 0.2 ± 0.1 from a hydride's metal and 0.1 ± 0.2 from an O beside a vacancy. Beside a charged defect that was alone, with no free carriers, the shifts would be roughly 0.2 eV higher for each positive charge and lower for each negative one, which can be 100% of them, and that isn't added. The few drawn atoms leave the zero of the shifts with a hole unsure by about 0.04 eV, or 8% of a shift of 0.5 eV. In five defects' cells, a cutoff of 600 eV or four k-points moved r²SCAN's shifts by at most 0.01 eV, or 2% of their mean size. Between gases, such shifts were within about 5% of those of PySCF with all electrons, though each metal had only two or three gases. No larger cell was tried, and no second code has repeated a film. Against hydroxyls' measured O 1s shifts in eight crystalline hydroxides and oxyhydroxides, r²SCAN's were 14% (0.16 eV) off on average, mostly too small, which passes our bar of 25%. LAK's and HSE06's were 12% off. In amorphous InGaZnO₄, ZnGa₂O₄ and ZnAl₂O₄, seven separations of O 1s from a metal's line, less the same in that metal's own oxide, were 92% (0.23 eV) off in r²SCAN, which misses that bar, though the sources themselves scatter by 0.1 to 0.3 eV. The shifts of metal–metal bonds in GaSe and InSe had the right sign and were 33% too small, but are too few for a test. No shift at a vacancy or a hydride was checked. Sites with no such form, which can be most of them, give no value. Two sites that lead to one form count once, and a quantity is over those that have it in all its methods. The methods share their atoms, so they can agree on a difference that is only the sample's scatter."], "members": [{"member": "In:Ga:Zn = 0:1:2, cooled at 30 K/ps", "note": "Over 5 values, with a standard error of about 0.09. In 2, the form leaves a lasting rearrangement of the film. In 1, the form lies over another that a wider search found at its site.", "r²SCAN": 0.27, "LAK": 0.25, "HSE06": 0.27}, {"member": "In:Ga:Zn = 1:3:6, cooled at 10 K/ps", "note": "Over 9 values, with a standard error of about 0.06. In 1, the form leaves a lasting rearrangement of the film.", "r²SCAN": 0.45, "LAK": 0.43, "HSE06": 0.45}, {"member": "In:Ga:Zn = 1:1:2, cooled at 30 K/ps", "note": "Over 12 values, with a standard error of about 0.07. In 3, the form lies over another that a wider search found at its site. In 1, the form leaves a lasting rearrangement of the film.", "r²SCAN": 0.32, "LAK": 0.29, "HSE06": 0.33}, {"member": "In:Ga:Zn = 2:1:2, cooled at 10 K/ps", "note": "Over 8 values, with a standard error of about 0.09. In 2, the form leaves a lasting rearrangement of the film. In 1, the form lies over another that a wider search found at its site.", "r²SCAN": 0.4, "LAK": 0.37, "HSE06": 0.39}, {"member": "In:Ga:Zn = 3:1:2, cooled at 10 K/ps", "note": "Over 9 values, with a standard error of about 0.06. In 1, the form leaves a lasting rearrangement of the film.", "r²SCAN": 0.3, "LAK": 0.31, "HSE06": 0.3}], "agreement": {"margin": 0.13, "all methods": {"on_each_member's_sign": {"agree": 5, "disagree": 0}, "on_each_pair's_order": {"agree": 1, "disagree": 0, "too_close_to_tell": 9}}, "LAK against r²SCAN": {"on_each_member's_sign": {"agree": 5, "disagree": 0}, "on_each_pair's_order": {"agree": 1, "disagree": 0, "too_close_to_tell": 9}, "mean_difference": -0.018, "mean_absolute_difference_as_percent_of_the_mean_size": 6.3, "mean_absolute_difference_in_changes_between_members_as_percent_of_their_mean_size": null}, "HSE06 against r²SCAN": {"on_each_member's_sign": {"agree": 5, "disagree": 0}, "on_each_pair's_order": {"agree": 2, "disagree": 0, "too_close_to_tell": 8}, "mean_difference": 0.0, "mean_absolute_difference_as_percent_of_the_mean_size": 1.1, "mean_absolute_difference_in_changes_between_members_as_percent_of_their_mean_size": null}}}, {"quantity": "the mean over a film of the Zn 2p shift of the nearest metal to an H on metal at charge −1 (with two electrons trapped on metals), with the hole, in eV", "methods_and_checks": ["Plane-wave PAW DFT in VASP 6.6.1, with the potentials In_d, Ga_d_GW, Zn, O and H, at 450 eV, in a periodic amorphous cell of about 72 metal atoms, made self-consistent at the one k-point (¼, ¼, ¼). Each run begins with a rough one in PBEsol, which in a charged cell gives a BRMIX warning, as it starts from neutral atoms. Every run is a single point at a structure that r²SCAN relaxed in our DFT code, in a cell that a learned potential had quenched. A defect's structure is a minimum from a search about one site. It needn't be the lowest there, nor its charge the stable one. The cell has one defect for about 100 O, and a uniform background cancels any charge. Its O are matched to the perfect film's by the least movement, which also names any vacant site, and a distance from the defect is from the nearest of that site and its H. r²SCAN and LAK are meta-GGAs, and HSE06 is a screened hybrid. A shift is a core electron's binding energy, as XPS sees it, less its element's mean in the perfect cell. An initial-state shift has no hole, and is that of the depth of r²SCAN's 1s level, for the metals too. A shift with the hole comes from the cost in total energy of taking an electron from one atom's O 1s, In 3d, Ga 2p or Zn 2p shell and out of the cell, while the valence electrons relax, without spin, and the atoms and the other core electrons are held. That cost less the 1s level's depth is set against its mean over eight O, or two atoms of that metal, drawn at random from the perfect cell, and the difference is added to the initial-state shift. A defect's cell is aligned with the perfect one on the levels of the half of the atoms that lie furthest from the defect. The atoms described are any hydroxyl's O, the nearest metal to any H on metal and, where electrons are trapped, the nearby metal or pair of metals whose spheres gain most s electrons in r²SCAN. Beside an H, those must also match the metals that hold the electrons in our DFT code. If that leaves no O or no metal, the most changed one is added, which is that within 4 Å whose 1s level the defect moves most, up or down. In, Ga and Zn count as bonded to O within 2.65, 2.35 and 2.5 Å, and to H within 2.45, 2.2 and 2.25, and H to O within 1.3. An initial-state shift can have the wrong sign beside a defect: in our first 450 or so defects, r²SCAN's hole added 0.4 to 1.0 eV at a hydroxyl, and took 0.3 to 1.0 eV from a metal with trapped electrons, 0.2 ± 0.1 from a hydride's metal and 0.1 ± 0.2 from an O beside a vacancy. Beside a charged defect that was alone, with no free carriers, the shifts would be roughly 0.2 eV higher for each positive charge and lower for each negative one, which can be 100% of them, and that isn't added. The few drawn atoms leave the zero of the shifts with a hole unsure by about 0.04 eV, or 8% of a shift of 0.5 eV. In five defects' cells, a cutoff of 600 eV or four k-points moved r²SCAN's shifts by at most 0.01 eV, or 2% of their mean size. Between gases, such shifts were within about 5% of those of PySCF with all electrons, though each metal had only two or three gases. No larger cell was tried, and no second code has repeated a film. Against hydroxyls' measured O 1s shifts in eight crystalline hydroxides and oxyhydroxides, r²SCAN's were 14% (0.16 eV) off on average, mostly too small, which passes our bar of 25%. LAK's and HSE06's were 12% off. In amorphous InGaZnO₄, ZnGa₂O₄ and ZnAl₂O₄, seven separations of O 1s from a metal's line, less the same in that metal's own oxide, were 92% (0.23 eV) off in r²SCAN, which misses that bar, though the sources themselves scatter by 0.1 to 0.3 eV. The shifts of metal–metal bonds in GaSe and InSe had the right sign and were 33% too small, but are too few for a test. No shift at a vacancy or a hydride was checked. Sites with no such form, which can be most of them, give no value. Two sites that lead to one form count once, and a quantity is over those that have it in all its methods. The methods share their atoms, so they can agree on a difference that is only the sample's scatter."], "members": [{"member": "In:Ga:Zn = 0:1:2, cooled at 30 K/ps", "note": "Over 13 values, with a standard error of about 0.05. In 4, the form is shallow in r²SCAN, and may ionise in a larger cell. In 13, the form is of a sort that in HSE06 is almost never as stable as charge +1, except in Ga-rich films with no In. In 7, the form lies over another that a wider search found at its site. In 2, the form leaves a lasting rearrangement of the film.", "r²SCAN": -0.03, "LAK": -0.06, "HSE06": -0.08}, {"member": "In:Ga:Zn = 1:3:6, cooled at 10 K/ps", "note": "Over 16 values, with a standard error of about 0.06. In 1, the form leaves a lasting rearrangement of the film. In 16, the form is of a sort that in HSE06 is almost never as stable as charge +1, except in Ga-rich films with no In. In 6, the form is shallow in r²SCAN, and may ionise in a larger cell. In 8, the form lies over another that a wider search found at its site.", "r²SCAN": 0.1, "LAK": 0.07, "HSE06": 0.07}, {"member": "In:Ga:Zn = 1:1:2, cooled at 30 K/ps", "note": "Over 18 values, with a standard error of about 0.08. In 18, the form is of a sort that in HSE06 is almost never as stable as charge +1, except in Ga-rich films with no In. In 8, the form is shallow in r²SCAN, and may ionise in a larger cell. In 6, the form leaves a lasting rearrangement of the film. In 6, the form lies over another that a wider search found at its site.", "r²SCAN": 0.13, "LAK": 0.09}, {"member": "In:Ga:Zn = 2:1:2, cooled at 10 K/ps", "note": "Over 7 values, with a standard error of about 0.07. In 7, the form is of a sort that in HSE06 is almost never as stable as charge +1, except in Ga-rich films with no In. In 3, the form lies over another that a wider search found at its site. In 3, the form is shallow in r²SCAN, and may ionise in a larger cell."}, {"member": "In:Ga:Zn = 3:1:2, cooled at 10 K/ps", "note": "Over 9 values, with a standard error of about 0.09. In 6, the form is shallow in r²SCAN, and may ionise in a larger cell. In 8, the form lies over another that a wider search found at its site. In 9, the form is of a sort that in HSE06 is almost never as stable as charge +1, except in Ga-rich films with no In.", "r²SCAN": 0.15, "LAK": 0.14, "HSE06": 0.12}]}, {"quantity": "the mean over a film of the change from the perfect film in the mean initial-state shift of the O within 4 Å of the defect at charge +1, in eV", "methods_and_checks": ["Plane-wave PAW DFT in VASP 6.6.1, with the potentials In_d, Ga_d_GW, Zn, O and H, at 450 eV, in a periodic amorphous cell of about 72 metal atoms, made self-consistent at the one k-point (¼, ¼, ¼). Each run begins with a rough one in PBEsol, which in a charged cell gives a BRMIX warning, as it starts from neutral atoms. Every run is a single point at a structure that r²SCAN relaxed in our DFT code, in a cell that a learned potential had quenched. A defect's structure is a minimum from a search about one site. It needn't be the lowest there, nor its charge the stable one. The cell has one defect for about 100 O, and a uniform background cancels any charge. Its O are matched to the perfect film's by the least movement, which also names any vacant site, and a distance from the defect is from the nearest of that site and its H. r²SCAN and LAK are meta-GGAs, and HSE06 is a screened hybrid. A shift is a core electron's binding energy, as XPS sees it, less its element's mean in the perfect cell. An initial-state shift has no hole, and is that of the depth of r²SCAN's 1s level, for the metals too. A shift with the hole comes from the cost in total energy of taking an electron from one atom's O 1s, In 3d, Ga 2p or Zn 2p shell and out of the cell, while the valence electrons relax, without spin, and the atoms and the other core electrons are held. That cost less the 1s level's depth is set against its mean over eight O, or two atoms of that metal, drawn at random from the perfect cell, and the difference is added to the initial-state shift. A defect's cell is aligned with the perfect one on the levels of the half of the atoms that lie furthest from the defect. The atoms described are any hydroxyl's O, the nearest metal to any H on metal and, where electrons are trapped, the nearby metal or pair of metals whose spheres gain most s electrons in r²SCAN. Beside an H, those must also match the metals that hold the electrons in our DFT code. If that leaves no O or no metal, the most changed one is added, which is that within 4 Å whose 1s level the defect moves most, up or down. In, Ga and Zn count as bonded to O within 2.65, 2.35 and 2.5 Å, and to H within 2.45, 2.2 and 2.25, and H to O within 1.3. An initial-state shift can have the wrong sign beside a defect: in our first 450 or so defects, r²SCAN's hole added 0.4 to 1.0 eV at a hydroxyl, and took 0.3 to 1.0 eV from a metal with trapped electrons, 0.2 ± 0.1 from a hydride's metal and 0.1 ± 0.2 from an O beside a vacancy. Beside a charged defect that was alone, with no free carriers, the shifts would be roughly 0.2 eV higher for each positive charge and lower for each negative one, which can be 100% of them, and that isn't added. The few drawn atoms leave the zero of the shifts with a hole unsure by about 0.04 eV, or 8% of a shift of 0.5 eV. In five defects' cells, a cutoff of 600 eV or four k-points moved r²SCAN's shifts by at most 0.01 eV, or 2% of their mean size. Between gases, such shifts were within about 5% of those of PySCF with all electrons, though each metal had only two or three gases. No larger cell was tried, and no second code has repeated a film. Against hydroxyls' measured O 1s shifts in eight crystalline hydroxides and oxyhydroxides, r²SCAN's were 14% (0.16 eV) off on average, mostly too small, which passes our bar of 25%. LAK's and HSE06's were 12% off. In amorphous InGaZnO₄, ZnGa₂O₄ and ZnAl₂O₄, seven separations of O 1s from a metal's line, less the same in that metal's own oxide, were 92% (0.23 eV) off in r²SCAN, which misses that bar, though the sources themselves scatter by 0.1 to 0.3 eV. The shifts of metal–metal bonds in GaSe and InSe had the right sign and were 33% too small, but are too few for a test. No shift at a vacancy or a hydride was checked. Sites with no such form, which can be most of them, give no value. Two sites that lead to one form count once, and a quantity is over those that have it in all its methods. The methods share their atoms, so they can agree on a difference that is only the sample's scatter."], "members": [{"member": "In:Ga:Zn = 0:1:2, cooled at 30 K/ps", "note": "Over 21 values, with a standard error of about 0.03. In 7, the form leaves a lasting rearrangement of the film. In 1, the form lies over another that a wider search found at its site.", "r²SCAN": 0.08}, {"member": "In:Ga:Zn = 1:3:6, cooled at 10 K/ps", "note": "Over 24 values, with a standard error of about 0.02. In 4, the form leaves a lasting rearrangement of the film.", "r²SCAN": 0.1}, {"member": "In:Ga:Zn = 1:1:2, cooled at 30 K/ps", "note": "Over 24 values, with a standard error of about 0.02. In 4, the form lies over another that a wider search found at its site. In 5, the form leaves a lasting rearrangement of the film.", "r²SCAN": 0.14}, {"member": "In:Ga:Zn = 2:1:2, cooled at 10 K/ps", "note": "Over 21 values, with a standard error of about 0.02. In 4, the form leaves a lasting rearrangement of the film. In 1, the form lies over another that a wider search found at its site."}, {"member": "In:Ga:Zn = 3:1:2, cooled at 10 K/ps", "note": "Over 21 values, with a standard error of about 0.02. In 3, the form leaves a lasting rearrangement of the film. In 1, the form lies over another that a wider search found at its site. In 1, the form relaxes to another structure in HSE06.", "r²SCAN": 0.08}]}, {"quantity": "the mean over a film of the change from the perfect film in the mean initial-state shift of the O within 4 Å of the defect at charge −1 (with two electrons trapped on metals), in eV", "methods_and_checks": ["Plane-wave PAW DFT in VASP 6.6.1, with the potentials In_d, Ga_d_GW, Zn, O and H, at 450 eV, in a periodic amorphous cell of about 72 metal atoms, made self-consistent at the one k-point (¼, ¼, ¼). Each run begins with a rough one in PBEsol, which in a charged cell gives a BRMIX warning, as it starts from neutral atoms. Every run is a single point at a structure that r²SCAN relaxed in our DFT code, in a cell that a learned potential had quenched. A defect's structure is a minimum from a search about one site. It needn't be the lowest there, nor its charge the stable one. The cell has one defect for about 100 O, and a uniform background cancels any charge. Its O are matched to the perfect film's by the least movement, which also names any vacant site, and a distance from the defect is from the nearest of that site and its H. r²SCAN and LAK are meta-GGAs, and HSE06 is a screened hybrid. A shift is a core electron's binding energy, as XPS sees it, less its element's mean in the perfect cell. An initial-state shift has no hole, and is that of the depth of r²SCAN's 1s level, for the metals too. A shift with the hole comes from the cost in total energy of taking an electron from one atom's O 1s, In 3d, Ga 2p or Zn 2p shell and out of the cell, while the valence electrons relax, without spin, and the atoms and the other core electrons are held. That cost less the 1s level's depth is set against its mean over eight O, or two atoms of that metal, drawn at random from the perfect cell, and the difference is added to the initial-state shift. A defect's cell is aligned with the perfect one on the levels of the half of the atoms that lie furthest from the defect. The atoms described are any hydroxyl's O, the nearest metal to any H on metal and, where electrons are trapped, the nearby metal or pair of metals whose spheres gain most s electrons in r²SCAN. Beside an H, those must also match the metals that hold the electrons in our DFT code. If that leaves no O or no metal, the most changed one is added, which is that within 4 Å whose 1s level the defect moves most, up or down. In, Ga and Zn count as bonded to O within 2.65, 2.35 and 2.5 Å, and to H within 2.45, 2.2 and 2.25, and H to O within 1.3. An initial-state shift can have the wrong sign beside a defect: in our first 450 or so defects, r²SCAN's hole added 0.4 to 1.0 eV at a hydroxyl, and took 0.3 to 1.0 eV from a metal with trapped electrons, 0.2 ± 0.1 from a hydride's metal and 0.1 ± 0.2 from an O beside a vacancy. Beside a charged defect that was alone, with no free carriers, the shifts would be roughly 0.2 eV higher for each positive charge and lower for each negative one, which can be 100% of them, and that isn't added. The few drawn atoms leave the zero of the shifts with a hole unsure by about 0.04 eV, or 8% of a shift of 0.5 eV. In five defects' cells, a cutoff of 600 eV or four k-points moved r²SCAN's shifts by at most 0.01 eV, or 2% of their mean size. Between gases, such shifts were within about 5% of those of PySCF with all electrons, though each metal had only two or three gases. No larger cell was tried, and no second code has repeated a film. Against hydroxyls' measured O 1s shifts in eight crystalline hydroxides and oxyhydroxides, r²SCAN's were 14% (0.16 eV) off on average, mostly too small, which passes our bar of 25%. LAK's and HSE06's were 12% off. In amorphous InGaZnO₄, ZnGa₂O₄ and ZnAl₂O₄, seven separations of O 1s from a metal's line, less the same in that metal's own oxide, were 92% (0.23 eV) off in r²SCAN, which misses that bar, though the sources themselves scatter by 0.1 to 0.3 eV. The shifts of metal–metal bonds in GaSe and InSe had the right sign and were 33% too small, but are too few for a test. No shift at a vacancy or a hydride was checked. Sites with no such form, which can be most of them, give no value. Two sites that lead to one form count once, and a quantity is over those that have it in all its methods. The methods share their atoms, so they can agree on a difference that is only the sample's scatter."], "members": [{"member": "In:Ga:Zn = 0:1:2, cooled at 30 K/ps", "note": "Over 23 values, with a standard error of about 0.02. In 12, the form lies over another that a wider search found at its site. In 23, the form is of a sort that in HSE06 is almost never as stable as charge +1, except in Ga-rich films with no In. In 6, the form is shallow in r²SCAN, and may ionise in a larger cell. In 3, the form leaves a lasting rearrangement of the film."}, {"member": "In:Ga:Zn = 1:3:6, cooled at 10 K/ps", "note": "Over 31 values, with a standard error of about 0.02. In 2, the form leaves a lasting rearrangement of the film. In 31, the form is of a sort that in HSE06 is almost never as stable as charge +1, except in Ga-rich films with no In. In 14, the form is shallow in r²SCAN, and may ionise in a larger cell. In 16, the form lies over another that a wider search found at its site. In 1, the form relaxes to another structure in HSE06.", "r²SCAN": -0.09}, {"member": "In:Ga:Zn = 1:1:2, cooled at 30 K/ps", "note": "Over 29 values, with a standard error of about 0.02. In 15, the form is shallow in r²SCAN, and may ionise in a larger cell. In 10, the form leaves a lasting rearrangement of the film. In 13, the form lies over another that a wider search found at its site. In 29, the form is of a sort that in HSE06 is almost never as stable as charge +1, except in Ga-rich films with no In.", "r²SCAN": -0.06}, {"member": "In:Ga:Zn = 2:1:2, cooled at 10 K/ps", "note": "Over 25 values, with a standard error of about 0.02. In 25, the form is of a sort that in HSE06 is almost never as stable as charge +1, except in Ga-rich films with no In. In 18, the form is shallow in r²SCAN, and may ionise in a larger cell. In 5, the form leaves a lasting rearrangement of the film. In 12, the form lies over another that a wider search found at its site. In 1, the form relaxes to another structure in HSE06.", "r²SCAN": -0.04}, {"member": "In:Ga:Zn = 3:1:2, cooled at 10 K/ps", "note": "Over 22 values, with a standard error of about 0.02. In 16, the form is shallow in r²SCAN, and may ionise in a larger cell. In 15, the form lies over another that a wider search found at its site. In 22, the form is of a sort that in HSE06 is almost never as stable as charge +1, except in Ga-rich films with no In. In 2, the form leaves a lasting rearrangement of the film. In 2, the form relaxes to another structure in HSE06.", "r²SCAN": -0.06}]}, {"quantity": "the mean over a film of the change from the perfect film in the number of the cell's O with an initial-state shift of over +0.8 eV at charge +1", "methods_and_checks": ["Plane-wave PAW DFT in VASP 6.6.1, with the potentials In_d, Ga_d_GW, Zn, O and H, at 450 eV, in a periodic amorphous cell of about 72 metal atoms, made self-consistent at the one k-point (¼, ¼, ¼). Each run begins with a rough one in PBEsol, which in a charged cell gives a BRMIX warning, as it starts from neutral atoms. Every run is a single point at a structure that r²SCAN relaxed in our DFT code, in a cell that a learned potential had quenched. A defect's structure is a minimum from a search about one site. It needn't be the lowest there, nor its charge the stable one. The cell has one defect for about 100 O, and a uniform background cancels any charge. Its O are matched to the perfect film's by the least movement, which also names any vacant site, and a distance from the defect is from the nearest of that site and its H. r²SCAN and LAK are meta-GGAs, and HSE06 is a screened hybrid. A shift is a core electron's binding energy, as XPS sees it, less its element's mean in the perfect cell. An initial-state shift has no hole, and is that of the depth of r²SCAN's 1s level, for the metals too. A shift with the hole comes from the cost in total energy of taking an electron from one atom's O 1s, In 3d, Ga 2p or Zn 2p shell and out of the cell, while the valence electrons relax, without spin, and the atoms and the other core electrons are held. That cost less the 1s level's depth is set against its mean over eight O, or two atoms of that metal, drawn at random from the perfect cell, and the difference is added to the initial-state shift. A defect's cell is aligned with the perfect one on the levels of the half of the atoms that lie furthest from the defect. The atoms described are any hydroxyl's O, the nearest metal to any H on metal and, where electrons are trapped, the nearby metal or pair of metals whose spheres gain most s electrons in r²SCAN. Beside an H, those must also match the metals that hold the electrons in our DFT code. If that leaves no O or no metal, the most changed one is added, which is that within 4 Å whose 1s level the defect moves most, up or down. In, Ga and Zn count as bonded to O within 2.65, 2.35 and 2.5 Å, and to H within 2.45, 2.2 and 2.25, and H to O within 1.3. An initial-state shift can have the wrong sign beside a defect: in our first 450 or so defects, r²SCAN's hole added 0.4 to 1.0 eV at a hydroxyl, and took 0.3 to 1.0 eV from a metal with trapped electrons, 0.2 ± 0.1 from a hydride's metal and 0.1 ± 0.2 from an O beside a vacancy. Beside a charged defect that was alone, with no free carriers, the shifts would be roughly 0.2 eV higher for each positive charge and lower for each negative one, which can be 100% of them, and that isn't added. The few drawn atoms leave the zero of the shifts with a hole unsure by about 0.04 eV, or 8% of a shift of 0.5 eV. In five defects' cells, a cutoff of 600 eV or four k-points moved r²SCAN's shifts by at most 0.01 eV, or 2% of their mean size. Between gases, such shifts were within about 5% of those of PySCF with all electrons, though each metal had only two or three gases. No larger cell was tried, and no second code has repeated a film. Against hydroxyls' measured O 1s shifts in eight crystalline hydroxides and oxyhydroxides, r²SCAN's were 14% (0.16 eV) off on average, mostly too small, which passes our bar of 25%. LAK's and HSE06's were 12% off. In amorphous InGaZnO₄, ZnGa₂O₄ and ZnAl₂O₄, seven separations of O 1s from a metal's line, less the same in that metal's own oxide, were 92% (0.23 eV) off in r²SCAN, which misses that bar, though the sources themselves scatter by 0.1 to 0.3 eV. The shifts of metal–metal bonds in GaSe and InSe had the right sign and were 33% too small, but are too few for a test. No shift at a vacancy or a hydride was checked. Sites with no such form, which can be most of them, give no value. Two sites that lead to one form count once, and a quantity is over those that have it in all its methods. The methods share their atoms, so they can agree on a difference that is only the sample's scatter."], "members": [{"member": "In:Ga:Zn = 0:1:2, cooled at 30 K/ps", "note": "Over 21 values, with a standard error of about 0.33. In 7, the form leaves a lasting rearrangement of the film. In 1, the form lies over another that a wider search found at its site.", "r²SCAN": 0.14}, {"member": "In:Ga:Zn = 1:3:6, cooled at 10 K/ps", "note": "Over 24 values, with a standard error of about 0.18. In 4, the form leaves a lasting rearrangement of the film.", "r²SCAN": 0.75}, {"member": "In:Ga:Zn = 1:1:2, cooled at 30 K/ps", "note": "Over 24 values, with a standard error of about 0.21. In 4, the form lies over another that a wider search found at its site. In 5, the form leaves a lasting rearrangement of the film.", "r²SCAN": 0.5}, {"member": "In:Ga:Zn = 2:1:2, cooled at 10 K/ps", "note": "Over 21 values, with a standard error of about 0.16. In 4, the form leaves a lasting rearrangement of the film. In 1, the form lies over another that a wider search found at its site.", "r²SCAN": -0.05}, {"member": "In:Ga:Zn = 3:1:2, cooled at 10 K/ps", "note": "Over 21 values, with a standard error of about 0.25. In 3, the form leaves a lasting rearrangement of the film. In 1, the form lies over another that a wider search found at its site. In 1, the form relaxes to another structure in HSE06.", "r²SCAN": 0.14}]}, {"quantity": "the mean over a film of the change from the perfect film in the number of the cell's O with an initial-state shift of over +0.8 eV at charge −1 (with two electrons trapped on metals)", "methods_and_checks": ["Plane-wave PAW DFT in VASP 6.6.1, with the potentials In_d, Ga_d_GW, Zn, O and H, at 450 eV, in a periodic amorphous cell of about 72 metal atoms, made self-consistent at the one k-point (¼, ¼, ¼). Each run begins with a rough one in PBEsol, which in a charged cell gives a BRMIX warning, as it starts from neutral atoms. Every run is a single point at a structure that r²SCAN relaxed in our DFT code, in a cell that a learned potential had quenched. A defect's structure is a minimum from a search about one site. It needn't be the lowest there, nor its charge the stable one. The cell has one defect for about 100 O, and a uniform background cancels any charge. Its O are matched to the perfect film's by the least movement, which also names any vacant site, and a distance from the defect is from the nearest of that site and its H. r²SCAN and LAK are meta-GGAs, and HSE06 is a screened hybrid. A shift is a core electron's binding energy, as XPS sees it, less its element's mean in the perfect cell. An initial-state shift has no hole, and is that of the depth of r²SCAN's 1s level, for the metals too. A shift with the hole comes from the cost in total energy of taking an electron from one atom's O 1s, In 3d, Ga 2p or Zn 2p shell and out of the cell, while the valence electrons relax, without spin, and the atoms and the other core electrons are held. That cost less the 1s level's depth is set against its mean over eight O, or two atoms of that metal, drawn at random from the perfect cell, and the difference is added to the initial-state shift. A defect's cell is aligned with the perfect one on the levels of the half of the atoms that lie furthest from the defect. The atoms described are any hydroxyl's O, the nearest metal to any H on metal and, where electrons are trapped, the nearby metal or pair of metals whose spheres gain most s electrons in r²SCAN. Beside an H, those must also match the metals that hold the electrons in our DFT code. If that leaves no O or no metal, the most changed one is added, which is that within 4 Å whose 1s level the defect moves most, up or down. In, Ga and Zn count as bonded to O within 2.65, 2.35 and 2.5 Å, and to H within 2.45, 2.2 and 2.25, and H to O within 1.3. An initial-state shift can have the wrong sign beside a defect: in our first 450 or so defects, r²SCAN's hole added 0.4 to 1.0 eV at a hydroxyl, and took 0.3 to 1.0 eV from a metal with trapped electrons, 0.2 ± 0.1 from a hydride's metal and 0.1 ± 0.2 from an O beside a vacancy. Beside a charged defect that was alone, with no free carriers, the shifts would be roughly 0.2 eV higher for each positive charge and lower for each negative one, which can be 100% of them, and that isn't added. The few drawn atoms leave the zero of the shifts with a hole unsure by about 0.04 eV, or 8% of a shift of 0.5 eV. In five defects' cells, a cutoff of 600 eV or four k-points moved r²SCAN's shifts by at most 0.01 eV, or 2% of their mean size. Between gases, such shifts were within about 5% of those of PySCF with all electrons, though each metal had only two or three gases. No larger cell was tried, and no second code has repeated a film. Against hydroxyls' measured O 1s shifts in eight crystalline hydroxides and oxyhydroxides, r²SCAN's were 14% (0.16 eV) off on average, mostly too small, which passes our bar of 25%. LAK's and HSE06's were 12% off. In amorphous InGaZnO₄, ZnGa₂O₄ and ZnAl₂O₄, seven separations of O 1s from a metal's line, less the same in that metal's own oxide, were 92% (0.23 eV) off in r²SCAN, which misses that bar, though the sources themselves scatter by 0.1 to 0.3 eV. The shifts of metal–metal bonds in GaSe and InSe had the right sign and were 33% too small, but are too few for a test. No shift at a vacancy or a hydride was checked. Sites with no such form, which can be most of them, give no value. Two sites that lead to one form count once, and a quantity is over those that have it in all its methods. The methods share their atoms, so they can agree on a difference that is only the sample's scatter."], "members": [{"member": "In:Ga:Zn = 0:1:2, cooled at 30 K/ps", "note": "Over 23 values, with a standard error of about 0.17. In 12, the form lies over another that a wider search found at its site. In 23, the form is of a sort that in HSE06 is almost never as stable as charge +1, except in Ga-rich films with no In. In 6, the form is shallow in r²SCAN, and may ionise in a larger cell. In 3, the form leaves a lasting rearrangement of the film.", "r²SCAN": -0.65}, {"member": "In:Ga:Zn = 1:3:6, cooled at 10 K/ps", "note": "Over 31 values, with a standard error of about 0.20. In 2, the form leaves a lasting rearrangement of the film. In 31, the form is of a sort that in HSE06 is almost never as stable as charge +1, except in Ga-rich films with no In. In 14, the form is shallow in r²SCAN, and may ionise in a larger cell. In 16, the form lies over another that a wider search found at its site. In 1, the form relaxes to another structure in HSE06.", "r²SCAN": -0.29}, {"member": "In:Ga:Zn = 1:1:2, cooled at 30 K/ps", "note": "Over 29 values, with a standard error of about 0.22. In 15, the form is shallow in r²SCAN, and may ionise in a larger cell. In 10, the form leaves a lasting rearrangement of the film. In 13, the form lies over another that a wider search found at its site. In 29, the form is of a sort that in HSE06 is almost never as stable as charge +1, except in Ga-rich films with no In.", "r²SCAN": 0.03}, {"member": "In:Ga:Zn = 2:1:2, cooled at 10 K/ps", "note": "Over 25 values, with a standard error of about 0.20. In 25, the form is of a sort that in HSE06 is almost never as stable as charge +1, except in Ga-rich films with no In. In 18, the form is shallow in r²SCAN, and may ionise in a larger cell. In 5, the form leaves a lasting rearrangement of the film. In 12, the form lies over another that a wider search found at its site. In 1, the form relaxes to another structure in HSE06.", "r²SCAN": -0.44}, {"member": "In:Ga:Zn = 3:1:2, cooled at 10 K/ps", "note": "Over 22 values, with a standard error of about 0.14. In 16, the form is shallow in r²SCAN, and may ionise in a larger cell. In 15, the form lies over another that a wider search found at its site. In 22, the form is of a sort that in HSE06 is almost never as stable as charge +1, except in Ga-rich films with no In. In 2, the form leaves a lasting rearrangement of the film. In 2, the form relaxes to another structure in HSE06.", "r²SCAN": -0.09}]}, {"quantity": "the mean over a film of the In 3d shift of a metal with a share of the trapped electrons at charge −1 (with two electrons trapped on metals), with the hole, in eV", "methods_and_checks": ["Plane-wave PAW DFT in VASP 6.6.1, with the potentials In_d, Ga_d_GW, Zn, O and H, at 450 eV, in a periodic amorphous cell of about 72 metal atoms, made self-consistent at the one k-point (¼, ¼, ¼). Each run begins with a rough one in PBEsol, which in a charged cell gives a BRMIX warning, as it starts from neutral atoms. Every run is a single point at a structure that r²SCAN relaxed in our DFT code, in a cell that a learned potential had quenched. A defect's structure is a minimum from a search about one site. It needn't be the lowest there, nor its charge the stable one. The cell has one defect for about 100 O, and a uniform background cancels any charge. Its O are matched to the perfect film's by the least movement, which also names any vacant site, and a distance from the defect is from the nearest of that site and its H. r²SCAN and LAK are meta-GGAs, and HSE06 is a screened hybrid. A shift is a core electron's binding energy, as XPS sees it, less its element's mean in the perfect cell. An initial-state shift has no hole, and is that of the depth of r²SCAN's 1s level, for the metals too. A shift with the hole comes from the cost in total energy of taking an electron from one atom's O 1s, In 3d, Ga 2p or Zn 2p shell and out of the cell, while the valence electrons relax, without spin, and the atoms and the other core electrons are held. That cost less the 1s level's depth is set against its mean over eight O, or two atoms of that metal, drawn at random from the perfect cell, and the difference is added to the initial-state shift. A defect's cell is aligned with the perfect one on the levels of the half of the atoms that lie furthest from the defect. The atoms described are any hydroxyl's O, the nearest metal to any H on metal and, where electrons are trapped, the nearby metal or pair of metals whose spheres gain most s electrons in r²SCAN. Beside an H, those must also match the metals that hold the electrons in our DFT code. If that leaves no O or no metal, the most changed one is added, which is that within 4 Å whose 1s level the defect moves most, up or down. In, Ga and Zn count as bonded to O within 2.65, 2.35 and 2.5 Å, and to H within 2.45, 2.2 and 2.25, and H to O within 1.3. An initial-state shift can have the wrong sign beside a defect: in our first 450 or so defects, r²SCAN's hole added 0.4 to 1.0 eV at a hydroxyl, and took 0.3 to 1.0 eV from a metal with trapped electrons, 0.2 ± 0.1 from a hydride's metal and 0.1 ± 0.2 from an O beside a vacancy. Beside a charged defect that was alone, with no free carriers, the shifts would be roughly 0.2 eV higher for each positive charge and lower for each negative one, which can be 100% of them, and that isn't added. The few drawn atoms leave the zero of the shifts with a hole unsure by about 0.04 eV, or 8% of a shift of 0.5 eV. In five defects' cells, a cutoff of 600 eV or four k-points moved r²SCAN's shifts by at most 0.01 eV, or 2% of their mean size. Between gases, such shifts were within about 5% of those of PySCF with all electrons, though each metal had only two or three gases. No larger cell was tried, and no second code has repeated a film. Against hydroxyls' measured O 1s shifts in eight crystalline hydroxides and oxyhydroxides, r²SCAN's were 14% (0.16 eV) off on average, mostly too small, which passes our bar of 25%. LAK's and HSE06's were 12% off. In amorphous InGaZnO₄, ZnGa₂O₄ and ZnAl₂O₄, seven separations of O 1s from a metal's line, less the same in that metal's own oxide, were 92% (0.23 eV) off in r²SCAN, which misses that bar, though the sources themselves scatter by 0.1 to 0.3 eV. The shifts of metal–metal bonds in GaSe and InSe had the right sign and were 33% too small, but are too few for a test. No shift at a vacancy or a hydride was checked. Sites with no such form, which can be most of them, give no value. Two sites that lead to one form count once, and a quantity is over those that have it in all its methods. The methods share their atoms, so they can agree on a difference that is only the sample's scatter."], "members": [{"member": "In:Ga:Zn = 1:3:6, cooled at 10 K/ps", "note": "Over 8 values, with a standard error of about 0.11. In 6, the form is shallow in r²SCAN, and may ionise in a larger cell. In 8, the form is of a sort that in HSE06 is almost never as stable as charge +1, except in Ga-rich films with no In. In 5, the form lies over another that a wider search found at its site. In 1, the form leaves a lasting rearrangement of the film. In 1, the form relaxes to another structure in HSE06.", "r²SCAN": -0.64, "LAK": -0.66, "HSE06": -0.74}, {"member": "In:Ga:Zn = 1:1:2, cooled at 30 K/ps", "note": "Over 23 values, with a standard error of about 0.05. In 23, the form is of a sort that in HSE06 is almost never as stable as charge +1, except in Ga-rich films with no In. In 11, the form is shallow in r²SCAN, and may ionise in a larger cell. In 10, the form leaves a lasting rearrangement of the film. In 10, the form lies over another that a wider search found at its site.", "r²SCAN": -0.37, "LAK": -0.38, "HSE06": -0.41}, {"member": "In:Ga:Zn = 2:1:2, cooled at 10 K/ps", "note": "Over 28 values, with a standard error of about 0.04. In 28, the form is of a sort that in HSE06 is almost never as stable as charge +1, except in Ga-rich films with no In. In 18, the form is shallow in r²SCAN, and may ionise in a larger cell. In 4, the form leaves a lasting rearrangement of the film. In 13, the form lies over another that a wider search found at its site. In 1, the form relaxes to another structure in HSE06.", "r²SCAN": -0.31, "LAK": -0.33, "HSE06": -0.37}, {"member": "In:Ga:Zn = 3:1:2, cooled at 10 K/ps", "note": "Over 27 values, with a standard error of about 0.06. In 18, the form is shallow in r²SCAN, and may ionise in a larger cell. In 18, the form lies over another that a wider search found at its site. In 27, the form is of a sort that in HSE06 is almost never as stable as charge +1, except in Ga-rich films with no In. In 3, the form leaves a lasting rearrangement of the film. In 2, the form relaxes to another structure in HSE06.", "r²SCAN": -0.46, "LAK": -0.46, "HSE06": -0.52}], "agreement": {"margin": 0.16, "all methods": {"on_each_member's_sign": {"agree": 4, "disagree": 0}, "on_each_pair's_order": {"agree": 3, "disagree": 0, "too_close_to_tell": 3}}, "LAK against r²SCAN": {"on_each_member's_sign": {"agree": 4, "disagree": 0}, "on_each_pair's_order": {"agree": 3, "disagree": 0, "too_close_to_tell": 3}, "mean_difference": -0.0125, "mean_absolute_difference_as_percent_of_the_mean_size": 2.8, "mean_absolute_difference_in_changes_between_members_as_percent_of_their_mean_size": 6.5}, "HSE06 against r²SCAN": {"on_each_member's_sign": {"agree": 4, "disagree": 0}, "on_each_pair's_order": {"agree": 3, "disagree": 0, "too_close_to_tell": 3}, "mean_difference": -0.065, "mean_absolute_difference_as_percent_of_the_mean_size": 14.6, "mean_absolute_difference_in_changes_between_members_as_percent_of_their_mean_size": 16.7}}}, {"quantity": "the mean over a film of the In 3d shift of the nearest metal to an H on metal at charge +1, with the hole, in eV", "methods_and_checks": ["Plane-wave PAW DFT in VASP 6.6.1, with the potentials In_d, Ga_d_GW, Zn, O and H, at 450 eV, in a periodic amorphous cell of about 72 metal atoms, made self-consistent at the one k-point (¼, ¼, ¼). Each run begins with a rough one in PBEsol, which in a charged cell gives a BRMIX warning, as it starts from neutral atoms. Every run is a single point at a structure that r²SCAN relaxed in our DFT code, in a cell that a learned potential had quenched. A defect's structure is a minimum from a search about one site. It needn't be the lowest there, nor its charge the stable one. The cell has one defect for about 100 O, and a uniform background cancels any charge. Its O are matched to the perfect film's by the least movement, which also names any vacant site, and a distance from the defect is from the nearest of that site and its H. r²SCAN and LAK are meta-GGAs, and HSE06 is a screened hybrid. A shift is a core electron's binding energy, as XPS sees it, less its element's mean in the perfect cell. An initial-state shift has no hole, and is that of the depth of r²SCAN's 1s level, for the metals too. A shift with the hole comes from the cost in total energy of taking an electron from one atom's O 1s, In 3d, Ga 2p or Zn 2p shell and out of the cell, while the valence electrons relax, without spin, and the atoms and the other core electrons are held. That cost less the 1s level's depth is set against its mean over eight O, or two atoms of that metal, drawn at random from the perfect cell, and the difference is added to the initial-state shift. A defect's cell is aligned with the perfect one on the levels of the half of the atoms that lie furthest from the defect. The atoms described are any hydroxyl's O, the nearest metal to any H on metal and, where electrons are trapped, the nearby metal or pair of metals whose spheres gain most s electrons in r²SCAN. Beside an H, those must also match the metals that hold the electrons in our DFT code. If that leaves no O or no metal, the most changed one is added, which is that within 4 Å whose 1s level the defect moves most, up or down. In, Ga and Zn count as bonded to O within 2.65, 2.35 and 2.5 Å, and to H within 2.45, 2.2 and 2.25, and H to O within 1.3. An initial-state shift can have the wrong sign beside a defect: in our first 450 or so defects, r²SCAN's hole added 0.4 to 1.0 eV at a hydroxyl, and took 0.3 to 1.0 eV from a metal with trapped electrons, 0.2 ± 0.1 from a hydride's metal and 0.1 ± 0.2 from an O beside a vacancy. Beside a charged defect that was alone, with no free carriers, the shifts would be roughly 0.2 eV higher for each positive charge and lower for each negative one, which can be 100% of them, and that isn't added. The few drawn atoms leave the zero of the shifts with a hole unsure by about 0.04 eV, or 8% of a shift of 0.5 eV. In five defects' cells, a cutoff of 600 eV or four k-points moved r²SCAN's shifts by at most 0.01 eV, or 2% of their mean size. Between gases, such shifts were within about 5% of those of PySCF with all electrons, though each metal had only two or three gases. No larger cell was tried, and no second code has repeated a film. Against hydroxyls' measured O 1s shifts in eight crystalline hydroxides and oxyhydroxides, r²SCAN's were 14% (0.16 eV) off on average, mostly too small, which passes our bar of 25%. LAK's and HSE06's were 12% off. In amorphous InGaZnO₄, ZnGa₂O₄ and ZnAl₂O₄, seven separations of O 1s from a metal's line, less the same in that metal's own oxide, were 92% (0.23 eV) off in r²SCAN, which misses that bar, though the sources themselves scatter by 0.1 to 0.3 eV. The shifts of metal–metal bonds in GaSe and InSe had the right sign and were 33% too small, but are too few for a test. No shift at a vacancy or a hydride was checked. Sites with no such form, which can be most of them, give no value. Two sites that lead to one form count once, and a quantity is over those that have it in all its methods. The methods share their atoms, so they can agree on a difference that is only the sample's scatter."], "members": [{"member": "In:Ga:Zn = 2:1:2, cooled at 10 K/ps", "note": "Over 4 values, with a standard error of about 0.10. In 1, the form leaves a lasting rearrangement of the film.", "r²SCAN": 0.09, "LAK": 0.08, "HSE06": 0.07}, {"member": "In:Ga:Zn = 3:1:2, cooled at 10 K/ps", "note": "Over 9 values, with a standard error of about 0.07. In 1, the form lies over another that a wider search found at its site. In 1, the form leaves a lasting rearrangement of the film. In 1, the form relaxes to another structure in HSE06.", "r²SCAN": 0.15, "LAK": 0.15, "HSE06": 0.15}], "agreement": {"margin": 0.14, "all methods": {"on_each_member's_sign": {"agree": 1, "disagree": 0, "too_close_to_tell": 1}, "on_each_pair's_order": {"agree": 0, "disagree": 0, "too_close_to_tell": 1}}, "LAK against r²SCAN": {"on_each_member's_sign": {"agree": 1, "disagree": 0, "too_close_to_tell": 1}, "on_each_pair's_order": {"agree": 0, "disagree": 0, "too_close_to_tell": 1}, "mean_difference": -0.005, "mean_absolute_difference_as_percent_of_the_mean_size": null, "mean_absolute_difference_in_changes_between_members_as_percent_of_their_mean_size": null}, "HSE06 against r²SCAN": {"on_each_member's_sign": {"agree": 1, "disagree": 0, "too_close_to_tell": 1}, "on_each_pair's_order": {"agree": 0, "disagree": 0, "too_close_to_tell": 1}, "mean_difference": -0.01, "mean_absolute_difference_as_percent_of_the_mean_size": null, "mean_absolute_difference_in_changes_between_members_as_percent_of_their_mean_size": null}}}, {"quantity": "the mean over a film of the In 3d shift of the nearest metal to an H on metal at charge −1 (with two electrons trapped on metals), with the hole, in eV", "methods_and_checks": ["Plane-wave PAW DFT in VASP 6.6.1, with the potentials In_d, Ga_d_GW, Zn, O and H, at 450 eV, in a periodic amorphous cell of about 72 metal atoms, made self-consistent at the one k-point (¼, ¼, ¼). Each run begins with a rough one in PBEsol, which in a charged cell gives a BRMIX warning, as it starts from neutral atoms. Every run is a single point at a structure that r²SCAN relaxed in our DFT code, in a cell that a learned potential had quenched. A defect's structure is a minimum from a search about one site. It needn't be the lowest there, nor its charge the stable one. The cell has one defect for about 100 O, and a uniform background cancels any charge. Its O are matched to the perfect film's by the least movement, which also names any vacant site, and a distance from the defect is from the nearest of that site and its H. r²SCAN and LAK are meta-GGAs, and HSE06 is a screened hybrid. A shift is a core electron's binding energy, as XPS sees it, less its element's mean in the perfect cell. An initial-state shift has no hole, and is that of the depth of r²SCAN's 1s level, for the metals too. A shift with the hole comes from the cost in total energy of taking an electron from one atom's O 1s, In 3d, Ga 2p or Zn 2p shell and out of the cell, while the valence electrons relax, without spin, and the atoms and the other core electrons are held. That cost less the 1s level's depth is set against its mean over eight O, or two atoms of that metal, drawn at random from the perfect cell, and the difference is added to the initial-state shift. A defect's cell is aligned with the perfect one on the levels of the half of the atoms that lie furthest from the defect. The atoms described are any hydroxyl's O, the nearest metal to any H on metal and, where electrons are trapped, the nearby metal or pair of metals whose spheres gain most s electrons in r²SCAN. Beside an H, those must also match the metals that hold the electrons in our DFT code. If that leaves no O or no metal, the most changed one is added, which is that within 4 Å whose 1s level the defect moves most, up or down. In, Ga and Zn count as bonded to O within 2.65, 2.35 and 2.5 Å, and to H within 2.45, 2.2 and 2.25, and H to O within 1.3. An initial-state shift can have the wrong sign beside a defect: in our first 450 or so defects, r²SCAN's hole added 0.4 to 1.0 eV at a hydroxyl, and took 0.3 to 1.0 eV from a metal with trapped electrons, 0.2 ± 0.1 from a hydride's metal and 0.1 ± 0.2 from an O beside a vacancy. Beside a charged defect that was alone, with no free carriers, the shifts would be roughly 0.2 eV higher for each positive charge and lower for each negative one, which can be 100% of them, and that isn't added. The few drawn atoms leave the zero of the shifts with a hole unsure by about 0.04 eV, or 8% of a shift of 0.5 eV. In five defects' cells, a cutoff of 600 eV or four k-points moved r²SCAN's shifts by at most 0.01 eV, or 2% of their mean size. Between gases, such shifts were within about 5% of those of PySCF with all electrons, though each metal had only two or three gases. No larger cell was tried, and no second code has repeated a film. Against hydroxyls' measured O 1s shifts in eight crystalline hydroxides and oxyhydroxides, r²SCAN's were 14% (0.16 eV) off on average, mostly too small, which passes our bar of 25%. LAK's and HSE06's were 12% off. In amorphous InGaZnO₄, ZnGa₂O₄ and ZnAl₂O₄, seven separations of O 1s from a metal's line, less the same in that metal's own oxide, were 92% (0.23 eV) off in r²SCAN, which misses that bar, though the sources themselves scatter by 0.1 to 0.3 eV. The shifts of metal–metal bonds in GaSe and InSe had the right sign and were 33% too small, but are too few for a test. No shift at a vacancy or a hydride was checked. Sites with no such form, which can be most of them, give no value. Two sites that lead to one form count once, and a quantity is over those that have it in all its methods. The methods share their atoms, so they can agree on a difference that is only the sample's scatter."], "members": [{"member": "In:Ga:Zn = 2:1:2, cooled at 10 K/ps", "note": "Over 10 values, with a standard error of about 0.06. In 10, the form is of a sort that in HSE06 is almost never as stable as charge +1, except in Ga-rich films with no In. In 8, the form is shallow in r²SCAN, and may ionise in a larger cell. In 2, the form leaves a lasting rearrangement of the film. In 6, the form lies over another that a wider search found at its site. In 1, the form relaxes to another structure in HSE06.", "LAK": -0.13, "HSE06": -0.13}, {"member": "In:Ga:Zn = 3:1:2, cooled at 10 K/ps", "note": "Over 8 values, with a standard error of about 0.07. In 8, the form is of a sort that in HSE06 is almost never as stable as charge +1, except in Ga-rich films with no In. In 6, the form is shallow in r²SCAN, and may ionise in a larger cell. In 5, the form lies over another that a wider search found at its site. In 2, the form leaves a lasting rearrangement of the film. In 2, the form relaxes to another structure in HSE06.", "r²SCAN": -0.08, "LAK": -0.09}]}]}